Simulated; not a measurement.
{"material": "amorphous Sn₅₂In₄₈ oxide", "nominal_atomic_percent": {"In": 17.39, "O": 63.77, "Sn": 18.84}, "how_its_cells_were_made": "The learned potential PET-MAD-S 1.6 cooled 6 melts of about 101 atoms (starting temperature 3300 to 3800 K) at 73 to 230 K/ps, with its pressure corrected to DFT's, to 45% of their starting temperature, and then to 300 K in a few ps. VASP, in r²SCAN+rVV10 without spin, then relaxed each glass's atoms and volume at 0 K. Springs kept the hot anions from pairing. So fast a quench leaves more disorder than a real glass has, and the composition may really crystallise or unmix.", "cells": 6, "density": {"method": "The volume that VASP's r²SCAN+rVV10 gave after the learned potential's quench.", "known_error": "It was 4% from the measured density (root mean square) in 45 oxide glasses and dense films.", "g_per_cm3": 6.7}, "thermal_conductivity": {"method": "Calculated by the harmonic theory of Allen and Feldman, in r²SCAN+rVV10 without spin, by our plane-wave PAW DFT code. That relaxed each cell's atoms again at its volume, to 0.003 eV/Å, and found its force constants by perturbation theory, at 500 eV and Γ. They were interpolated to 4×4×4 wavevectors, with the long-ranged forces of the Born charges. A mode's diffusivity sums its couplings to the others by the heat flux, and we gave that sum's delta function a Gaussian's standard deviation of 1 to 1.1 meV, which is four spacings of the lower half of the modes. The modes have Bose–Einstein statistics, and the structure is frozen at every temperature. Anharmonicity, the long free paths of sound waves, any electrons' heat and a film's interfaces are left out.", "known_error": "It usually reads low, and it failed its check on films. For about 55 bulk oxide glasses at room temperature, it gave a median 0.8 of the measured value, and 0.65 to 1.1 for eight in ten. About a quarter of those were measured as diffusivities, which we multiplied by our own heat capacities. For 19 oxide and nitride films the median was 0.8 too, but that range was 0.5 to 1.6, and it predicted the changes between one laboratory's films no better than assuming none. In–Zn and In–Ga–Zn oxides read 0.45 to 0.75, and no oxide of Hf or Zr could be checked. Other temperatures are nearly unchecked, and the cold values can be much lower still, as Si₃N₄'s was at 100 K.", "numerical_tests": "In tests on three to fourteen oxide cells each, other k-points, a higher cutoff or HSE06 moved the value at 300 K by under 2%. Twice the atoms moved Al₂O₃'s by 2%, and SiO₂'s by −1 ± 8%. VASP's force constants, with our own sum, agreed within 3% in two cells.", "cautions": ["Some of these results are doubtful; see the notes after them."], "at_300_k_w_per_m_k": 0.798, "its_standard_error_over_the_cells": 0.02, "by_cell_at_300_k_w_per_m_k": {"1": 0.742, "2": 0.835, "3": 0.862, "4": 0.785, "5": 0.765, "6": 0.796}, "thermal_diffusivity_at_300_k_mm2_per_s": 0.325, "by_temperature_w_per_m_k": {"100 K": 0.436, "150 K": 0.578, "200 K": 0.678, "250 K": 0.748, "300 K": 0.798, "400 K": 0.857, "500 K": 0.89, "600 K": 0.91}, "notes_on_the_results": {"cautions": ["In cell 2, the Bragg reflections are near or over our limit for a glass, so there may be some crystalline order."]}}, "minimum_thermal_conductivity": {"method": "Cahill and Pohl's formula, for comparison, with the speeds of sound from Voigt's averages of VASP's r²SCAN+rVV10 elastic constants. For those a learned potential proposed how the ions follow a strain.", "known_error": "For about 75 oxides and nitrides, the value at 300 K was a median 1.0 times the measured one, and 0.7 to 1.6 for eight in ten. Such cells' Young's moduli average about a fifth under the measured ones, so the speeds are probably a tenth low.", "longitudinal_and_transverse_speeds_km_per_s": [5.14, 2.64], "at_300_k_w_per_m_k": 0.93, "at_high_temperature_w_per_m_k": 1.0}, "thermodynamics": {"method": "Our harmonic sums over the same r²SCAN+rVV10 modes of our DFT code, at constant volume.", "known_error": "They weren't checked against measurements. They leave out anharmonicity, expansion, the glass transition and the configurational entropy.", "heat_capacity_j_per_g_k": {"100 K": 0.159, "150 K": 0.233, "200 K": 0.292, "250 K": 0.335, "300 K": 0.366, "400 K": 0.405, "500 K": 0.427, "600 K": 0.441}, "vibrational_entropy_at_300_k_j_per_k_and_mole_of_atoms": 20.8, "zero_point_energy_mev_per_atom": 65.1}, "vibrations": {"method": "Our sums over the same harmonic r²SCAN+rVV10 modes and Allen–Feldman diffusivities of our DFT code, with the cells pooled. A participation ratio is 1 where all atoms share a mode's energy equally.", "known_error": "They weren't checked against measurements. In four cells of various glasses, VASP's wavenumbers agreed within about 5 cm⁻¹ (root mean square). So small a cell describes the lowest band poorly, and overstates a localised mode's participation ratio.", "columns": ["per cent of the modes", "their mean diffusivity in mm²/s", "per cent of the conductivity at 300 K", "their mean participation ratio at Γ", "per cent of the infrared intensity at Γ, by the Born charges of every cell"], "by_wavenumber_per_cm": {"0 to 50": [1.7, 0.877, 5.8, 0.16, 0.2], "50 to 100": [8.4, 0.487, 16.1, 0.26, 1.2], "100 to 150": [11.0, 0.438, 18.6, 0.31, 1.9], "150 to 200": [9.8, 0.39, 14.4, 0.37, 4.5], "200 to 250": [9.4, 0.303, 10.3, 0.39, 6.4], "250 to 300": [7.6, 0.229, 6.0, 0.36, 8.4], "300 to 350": [5.9, 0.203, 4.0, 0.29, 9.3], "350 to 400": [5.6, 0.207, 3.6, 0.25, 9.9], "400 to 450": [6.4, 0.247, 4.5, 0.25, 13.8], "450 to 500": [6.8, 0.28, 5.0, 0.27, 14.3], "500 to 550": [6.5, 0.27, 4.3, 0.26, 10.3], "550 to 600": [5.8, 0.246, 3.1, 0.24, 6.9], "600 to 650": [5.1, 0.226, 2.3, 0.22, 5.9], "650 to 700": [4.8, 0.169, 1.5, 0.17, 3.8], "700 to 750": [3.4, 0.085, 0.5, 0.09, 2.0], "750 to 800": [1.5, 0.031, 0.1, 0.04, 1.1], "800 to 850": [0.1, 0.009, 0.0, 0.03, 0.0], "850 to 900": [0.1, 0.009, 0.0, 0.01, 0.2]}}, "dielectric_response": {"method": "Perturbation theory in r²SCAN+rVV10 by our DFT code, on a shifted 2×2×2 mesh, with the ions' part from the harmonic modes at Γ. One soft mode can dominate that part in a cell, so these are medians over every cell.", "known_error": "These weren't themselves checked against measurements. In 356 oxide cells both constants were a median 2% above those of a method in VASP, whose static constant erred by about 25% against measured oxides. That one was 1.6 to 1.8 times too high for five of nine films with much La or Zr, and only 0.4 to 0.6 of the four highest measured constants, those of Nb₂O₅, SrTa₂O₆, LaLuO₃ and a bismuth borate.", "electronic_dielectric_constant": 4.34, "static_dielectric_constant": 15.0, "mean_born_charges_e": {"In": 3.35, "O": -2.11, "Sn": 4.03}}, "notes_on_the_results": {"remarks": ["1 of the 6 melts showed Bragg peaks at first, and ended amorphous only when cooled again, faster."]}, "run_times": ["r²SCAN+rVV10 relaxation, perturbation theory with a field and Allen–Feldman sums in our DFT code, 6 runs (97 to 102 atoms): 597 to 755 s each on 16 vCPUs (AMD EPYC)."]}